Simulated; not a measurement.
{"formula": "WCo3", "space_group": "P-6m2", "property": "core-level shift in X-ray photoemission", "of": {"line": "Co 2p", "reference": "CoTe₂, in space group 164"}, "method": {"name": "r²SCAN without spin–orbit coupling, with a core electron lifted to the Fermi level on one atom in a supercell of 72 atoms, and the valence electrons relaxed (ΔSCF). Our own script subtracts the reference crystal's result", "program": "VASP 6.6.1", "known_error": "Our only tests on magnets were ten lines of Fe, Co, Ni, NiO, Co₃Sn₂S₂, CuBi₂O₄ and VN (to which r²SCAN gives moments), of which divalent Cu's lay 1.5 eV below the measured one, and the others from 0.7 below to 0.4 above, while in ionic oxides without moments most lines were about 1 eV too high."}, "notes": ["The sites of Co are numbered as the structure lists them, and a value without a site is the mean over its atoms.", "A positive shift is a higher binding energy than the reference's. The initial-state part is from the level's depth in the ground state, and the screening part is positive where the hole is screened less well than in the reference. Satellites, vibrations and surfaces are left out.", "The level's depth is from the crystal's own cell, and the screening part from two runs of the supercell with the same settings, with the hole and without. There the hole's atom is a species of its own, and the others may have softer PAW files.", "The reference was calculated at its structure as relaxed in r²SCAN+rVV10.", "The remaining notes are on the crystal's structure and ground state.", "r²SCAN can give a metal moments that are too large, or that the real one lacks, and can choose the wrong order."], "structure": {"cell": {"a": 2.624, "c": 8.227}, "sites": [["W", "1a", 0, 0, 0], ["Co", "1b", 0, 0, 0.5], ["Co", "2h", "1/3", "2/3", 0.2674]], "relaxed_in": "r²SCAN", "starting_structure": "an ordered model of a disordered alloy, made by putting other elements into a structure from the Materials Project or the Crystallography Open Database and relaxing it with the learned potential PET-OMat"}, "values": {"binding_energy_from_the_fermi_level_eV": 778.22, "binding_energy_shift_eV": 0.16, "initial_state_part_eV": 0.77, "screening_part_eV": -0.61, "binding_energy_from_the_fermi_level_by_site_eV": {"Co1": 778.34, "Co2": 778.15}, "binding_energy_shift_by_site_eV": {"Co1": 0.28, "Co2": 0.09}, "initial_state_part_by_site_eV": {"Co1": 0.88, "Co2": 0.71}, "screening_part_by_site_eV": {"Co1": -0.6, "Co2": -0.62}, "counted_from": "the Fermi level", "reference_counted_from": "the Fermi level"}, "ground_state": {"method": "r²SCAN", "program": "our DFT code", "energy_above_hull_meV_per_atom": 305, "magnetic_order": "antiferromagnetic"}, "notes_on_the_results": {"notes": ["The spins were started in the crystal's antiferromagnetic order. The reference, CoTe₂, is calculated with no moments allowed, so any shift includes what the moments themselves do. The calculated moment on Co, if it is real, would split the line into a multiplet. That is left out, since the level is averaged over both spins, so a spectrum's tallest peak may lie elsewhere. The hole changes its atom's valence moment from 2.0 to 0.7 μB at Co1 and from 1.8 to 0.5 μB at Co2. A real line then has satellites, and this is the energy of its best screened part.", "The remaining notes are on the crystal's structure and ground state.", "Another structure of this formula, a measured one (COD 1524836) in space group P6_3/mmc, lies 217 meV per atom below the crystal."]}, "run_times": {"this_property": ["VASP, r²SCAN ground state with its core levels, 2 runs: 1.9 min (3 atoms, 3,600 k-points) and 4.8 min (8 atoms, 1,083 k-points, spin-polarised) on 16 vCPUs (AMD EPYC).", "VASP, r²SCAN ΔSCF core-level binding energy from a ground state and a core-hole run, 3 runs: from 18 min (54 atoms, 25 k-points) to 96 min (72 atoms, 32 k-points, spin-polarised) on 16 vCPUs (AMD EPYC), summing to 2.9 h.", "Together these used 48 vCPU-hours.", "Its runs, timed or not, include those on its reference."]}}